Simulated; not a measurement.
{"fragment": "cyclo[CH2CHCHCHCHCH]", "formula": "C6H7", "face": "Mo(321)", "about": "Part of a network of reactions for the thermal atomic layer deposition of Mo on itself. The slab was cut from the crystal at rev-vdW-DF2's lattice (a = 3.149 Å), and is 8.2 Å thick, with its lowest 45% of atoms held. It has narrow (110) terraces, between close-packed steps. In rev-vdW-DF2's tests of this slab with Cl, CO and an adatom, a finer k-mesh than the energies' moved an energy of adsorption by up to 0.02 eV (0.9%), a wider cell (where the site was the same) by 0.010 eV (0.5%), and more held layers by 0.007 eV (0.4%), where the percentages are of those energies' mean size.", "method": "Plane-wave PAW DFT. rev-vdW-DF2 made the structures and vibrations, from starts that learned potentials proposed, and r²SCAN+rVV10, optB88-vdW and RPBE are single points on those structures. optB88-vdW is close kin to rev-vdW-DF2, so their agreement shows little, and RPBE has no dispersion, so it binds large fragments too weakly. A star marks what is adsorbed. Each fragment is alone in its cell on a clean face, where a film that grows is crowded and rough. Energies are electronic, with no zero-point energy unless they say so. The slab is Mo66, with its lowest 30 atoms held, in a cell of 1.11 nm² by 25 Å, with a dipole correction. Its k-mesh is 2×2 shifted for structures and 3×3 for energies, which are extrapolated from a Gaussian smearing of 0.2 eV. Each energy had a search for lower electronic states. rev-vdW-DF2's also tested for a magnet, and the other methods have spin only where it found one. Free molecules and solids were relaxed in rev-vdW-DF2 too, in cells and meshes of their own, and each method has one cutoff for them and the slab. Atoms count as bonded within 1.22 times the sum of their covalent radii plus 0.1 Å, and hollows of different stacking aren't told apart. Wavenumbers are with the slab held still, so by the reduced mass the stretch of a bond to one of its atoms is too low, by up to about half where that atom is much the lighter.", "search": "The learned potential PET-MAD relaxed 112 starts, which were made by docking it at random sites. It then tried 96 changes to the lowest. Another learned potential relaxed 144 more starts. DFT relaxed 5 of the proposed structures.", "known_errors": ["Against 9 binding energies of H, O and small molecules on Ru, Rh and Ir, derived from measurements, the mean absolute error was 0.33 eV (29% of the mean size) in rev-vdW-DF2, 0.49 (43%) in r²SCAN+rVV10, 0.33 (29%) in optB88-vdW and 0.29 (25%) in RPBE. In rev-vdW-DF2, all of them were too strong. RPBE's error is mostly that of NH₃ and two alkanes, which it binds too weakly or not at all. In rev-vdW-DF2, 7 differences between them of over 0.2 eV (0.61 on average) were 25% off, and 100% had the right sign. So rev-vdW-DF2 missed our pass mark (0.2 eV and 25%, with differences under 50% off and 85% right in sign). Trends between faces are barely tested. No measured case had a halogen, a precursor or a large ligand, or was on Mo or a compound.", "A random 75 early fragments were searched again, about three times as hard and from another seed. In rev-vdW-DF2 that found a state over 0.1 eV lower (3% of a mean formation energy) in 6 of them, by at most 0.8 eV. The larger ones among them had had about 50 to 65 starts on PET-MAD, where later ones have 112."], "first_starts_that_became_something_else_on_PET-MAD": {"cyclo[CCHCH2CHCHCH]* + H*": 5, "cyclo[CCHCHCH2CHCH]* + H*": 5, "cyclo[CCH2CHCHCHCH]* + H*": 3, "[CH]1[CH][CH]2[CH][CH]2[CH2]1*": 2}, "formation_energy_eV": {"reaction": "6 CH4(g) → cyclo[CH2CHCHCHCHCH]* + 8.5 H2(g)", "rev-vdW-DF2": 3.84, "r²SCAN+rVV10": 4.36, "optB88-vdW": 3.95, "RPBE": 5.93, "range": "2.09 eV, 46% of their mean size (0.52 eV without RPBE)", "signs": "agree"}, "in_rev-vdW-DF2": {"bonded": "C to 1 Mo (×2); C to 2 Mo (×3)", "bonds_to_the_slab_Å": {"C1–Mo(s)": [2.38], "C3–Mo(s)": [2.34], "C5–Mo(s)": [2.34, 2.42], "C10–Mo(s)": [2.29, 2.56], "C12–Mo(s)": [2.27, 2.5]}, "own_bonds_Å": {"C1–C3": 1.41, "C3–C5": 1.45, "C5–C7": 1.53, "C7–C10": 1.52, "C1–C12": 1.44, "C10–C12": 1.46}, "bader_charge_e": -0.85, "bader_charges_e": {"C1": -0.11, "C3": -0.12, "C5": -0.3, "C7": 0.07, "C10": -0.26, "C12": -0.26}, "work_function_eV": {"clean": 4.45, "with_it": 3.94}, "d_band_centre_of_the_bonded_atoms_when_clean_eV": -0.16, "largest_move_of_a_slab_atom_Å": 0.23, "wavenumbers_cm-1": "73 107 137 253 284 309 348 445 524 533 571 736 782 827 849 874 913 923 937 983 1019 1029 1032 1090 1145 1213 1253 1288 1338 1393 1423 1438 2692 2745 2806 2848 2924 3082 3094", "poses_and_their_eV_above_it_on_the_structures_mesh": [["C to 1 Mo (×2); C to 2 Mo (×3)", 0.0], ["C to 2 Mo (×4); C to 1 Mo (×2); H to 1 Mo", 0.09], ["C to 2 Mo (×3); C to 1 Mo (×3); H to 1 Mo", 0.11], ["C to 1 Mo (×2); C to 3 Mo (×4); H to 1 Mo", 0.43]], "structure_Å": "C1 0.00 0.00 2.36; H2 1.06 0.20 2.55; C3 -0.94 1.05 2.32; H4 -0.61 2.08 2.42; C5 -2.33 0.75 2.05; H6 -3.04 1.59 2.28; C7 -2.81 -0.66 2.43; H8 -2.83 -0.81 3.53; H9 -3.84 -0.83 2.05; C10 -1.83 -1.58 1.72; H11 -2.10 -2.66 1.62; C12 -0.42 -1.32 1.98; H13 0.29 -2.18 2.09; Mo(s) -1.06 -0.01 0.23; Mo(s) -3.07 1.86 0.02; Mo(s) -2.03 -2.37 -0.70; Mo(s) 0.98 -1.95 0.02"}, "run_times": ["a search for a fragment's poses with the learned potential PET-MAD (79 atoms): 673 s on 16 vCPUs (Intel Xeon).", "relaxations with a learned potential, and not DFT (79 atoms): 25 s on one shared H100.", "rev-vdW-DF2 relaxation of a slab, 6 runs (66 to 79 atoms): 29 to 220 s each on 16 vCPUs (AMD EPYC, Intel Xeon).", "rev-vdW-DF2 single point on a slab, with a search for lower electronic states, 4 runs (66 to 79 atoms): 16 to 760 s each on 16 vCPUs (AMD EPYC, Intel Xeon).", "r²SCAN+rVV10 single point on a slab, with a search for lower electronic states, 2 runs (66 to 79 atoms): 117 to 381 s each on 16 vCPUs (AMD EPYC, Intel Xeon).", "optB88-vdW single point on a slab, with a search for lower electronic states, 2 runs (66 to 79 atoms): 36 to 54 s each on 16 vCPUs (AMD EPYC).", "RPBE single point on a slab, with a search for lower electronic states, 2 runs (66 to 79 atoms): 34 to 73 s each on 16 vCPUs (AMD EPYC).", "rev-vdW-DF2 force constants of an adsorbate by finite differences in the DFT code, 3 runs (79 atoms): 506 to 1,174 s each on 16 vCPUs (AMD EPYC, Intel Xeon)."]}